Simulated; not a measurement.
{"formula": "La3RhIn2Al3", "space_group": "P-62m", "property": "plasma frequency and Fermi velocity", "method": {"name": "r²SCAN", "program": "The DFT code and BoltzTraP2 26.3.1", "known_error": "In our tests on 28 metals, its plasma frequencies missed the measured ones by 13% in the median and were mostly too high, most of all in the magnets Fe and FeSn, at 1.7 and 2.6 times the measured."}, "notes": ["BoltzTraP2 interpolated the bands from 96 irreducible k-points. The sums over the Fermi surface are at 300 K, without spin–orbit coupling. The plasma frequency is Drude's, unscreened. All electrons are taken to have one mean free path λ, which isn't calculated. Correlations that make electrons heavier are left out."], "values": {"plasma_frequency_eV": 2.47, "rms_fermi_velocity_1e5_m_per_s": 3.08, "resistivity_times_mean_free_path_1e-16_ohm_m2": 27.9, "lowest_plasma_frequency_eV": 1.82, "highest_plasma_frequency_eV": 2.74, "resistivity_times_mean_free_path_along_best_axis_1e-16_ohm_m2": 22.5, "resistivity_times_mean_free_path_along_worst_axis_1e-16_ohm_m2": 53.0}, "structure": {"cell": {"a": 7.434, "c": 4.659}, "sites": [["La", "3f", 0.3903, 0, 0], ["Rh", "1a", 0, 0, 0], ["In", "2d", "1/3", "2/3", 0.5], ["Al", "3g", 0.7846, 0, 0.5]], "relaxed_in": "r²SCAN", "starting_structure": "a calculated one from the Alexandria database"}, "ground_state": {"method": "r²SCAN", "program": "dft", "energy_above_hull_meV_per_atom": 76, "magnetic_order": "none"}, "notes_on_the_results": {"notes": ["The plasma frequency is 2.74 eV in the ab plane and 1.82 along c, with a root mean square of 2.47. On their own k-mesh, these sums have 0.61 states per eV and atom at the Fermi level.", "The resistivity times λ is 22.5 × 10⁻¹⁶ Ω m² in the ab plane and 53.0 along c, with a harmonic mean of 27.9."]}, "run_times": {"this_property": ["r²SCAN single point with band energies (9 atoms, 243 k-points, bands at 48 k-points): 23 s on 4 vCPUs (AMD EPYC).", "r²SCAN single point with band energies, 2 runs (9 atoms, 243 k-points): 10 s (bands at 96 k-points) and 19 s (bands at 320 k-points) on 16 vCPUs (AMD EPYC).", "BoltzTraP2, band interpolation and Boltzmann transport, 2 runs (9 atoms): 3 s (5 bands, 48 irreducible k-points) and 3 s (6 bands, 96 irreducible k-points) on 4 vCPUs (AMD EPYC).", "Together these used 9.7 vCPU-minutes."]}}